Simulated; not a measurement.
{"formula": "Ba6Ag16N", "space_group": "Im-3m", "property": "optical response and colour of a metal", "method": {"name": "r²SCAN", "program": "dft", "known_error": "In our tests on 21 metals, its reflectance near 633 nm missed the measured one by 4 percentage points in the median, but by 19 to 28 in copper, TiN and AuAl₂, and in an earlier test by 38 in VN."}, "notes": ["The spectrum is that of independent particles, without local fields or spin–orbit coupling. The free electrons' damping isn't calculated, but taken as 0.1 eV. The transitions between bands are smeared by 0.1 eV, and their lifetimes, which would smooth peaks and dips, are left out.", "A reflectance is a flat surface's at normal incidence, and the colour is that of its mirror reflection in daylight. They and ε are means over polarisations. The film is free-standing and has that mean ε, and the sunlight is AM1.5G. The sphere is far smaller than the wavelength, and a value for a range is a mean over photon energy.", "r²SCAN puts the filled d bands of Ag too high, so any transitions from them begin too low, in a true metal by some tenths of an eV.", "The lowest plasmon is taken as the first energy at which ε₁ rises through zero with an ε₂ under 2, or under 5 if that zero is sharp. The strongest peak of energy loss can lie far higher."], "structure": {"cell": {"a": 10.316}, "sites": [["Ba", "12e", 0.2683, 0, 0], ["Ag", "8c", 0.25, 0.25, 0.25], ["Ag", "24h", 0, 0.3325, 0.3325], ["N", "2a", 0, 0, 0]], "relaxed_in": "r²SCAN", "starting_structure": "a guess, made by putting other elements into another crystal's structure, and relaxing or resizing it with learned potentials"}, "values": {"unscreened_plasma_energy_of_free_electrons_eV": 3.22, "lowest_plasmon_eV": 7.97, "interband_onset_eV": null, "reflectance_percent": {"450 nm": 49, "550 nm": 52, "633 nm": 59, "650 nm": 59}, "permittivity_at_633_nm": {"ε1": -6.3, "ε2": 10}, "interband_ε2": {"0.5 eV": 100, "0.75 eV": 67, "1 eV": 35, "1.25 eV": 21, "1.5 eV": 14, "2 eV": 9.8, "3 eV": 5.4, "5 eV": 5.5}, "plasmonic_quality_−ε1/ε2_at_633_nm": 0.61, "colour_CIELAB": {"L*": 79, "a*": 1, "b*": 4, "C*": 4}, "sunlight_absorbed_by_an_opaque_piece_percent": 36, "daylight_through_a_10_nm_film_percent": 41, "absorption_of_a_small_sphere_in_water_um2_per_um3": {"400 to 700 nm": 34, "700 to 1350 nm": 6.3}, "mean_interband_ε2_from_800_to_2500_nm": 43}, "ground_state": {"method": "r²SCAN", "program": "dft", "energy_above_hull_meV_per_atom": 16, "magnetic_order": "none"}, "notes_on_the_results": {"notes": ["The mean ε₁ first rises through zero at 0.35 eV, but with an ε₂ of 96 that is too damped to count as a plasmon. The lowest zero that is sharp, or has little loss, is the plasmon at 7.97 eV.", "Up to 8 eV, the mean ε₂ of the transitions between bands has local peaks of 99 at 0.5 eV and 5.7 at 5.1 eV. It is already over 1 at 0.3 eV, the lowest energy that is looked at, so no onset is given. A clear window, in which it stays under 1 just above the plasmon, is looked for only where the plasmon lies under 5 eV.", "Between 0.5 and 5 eV, a small sphere of it in water absorbs with its most prominent peak at 3.35 eV, where its cross-section for each volume is 90 μm² per μm³ and ε is −2.2 + 3.5i. The sphere's plasmon needs ε₁ near −3.5 and a small ε₂."]}, "run_times": {"this_property": ["r²SCAN single point with independent-particle optics (23 atoms, 5×5×5 k-mesh, 368 bands, k·p interpolation between the k-points): 4.2 min on 4 vCPUs (Intel Xeon)."]}}